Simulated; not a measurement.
{"formula": "AgBr", "space_group": "Fm-3m", "property": "an insulator's quasiparticle gap, as photoemission measures it", "method": {"name": "G₀W₀, starting from the crystal as relaxed in r²SCAN", "program": "dft", "settings": {"start": "HSE06"}, "as_run": ["G₀W₀ from HSE06, by the DFT code, on the structure that r²SCAN relaxed in the DFT code, with the screening's full dependence on frequency and without spin–orbit coupling or phonons."], "by_quantity": ["band gap, least direct gap: G₀W₀ from HSE06"], "in_general": "One step of many-body perturbation theory corrects a starting functional's band edges for screened exchange and correlation. Excitons, phonons and spin–orbit coupling, which usually lower absorption edges, are left out. Started from r²SCAN it averaged 0.1 eV above 24 simple solids' measured gaps, and started from HSE06 0.3, scattering by 0.2. Those tests extrapolated the basis, where this calculation takes the DFT code's correction for it, and their errors needn't hold where compact d or f levels form a band edge. The DFT code calculates the quasiparticle levels. Our own scripts extrapolate them in k-points, apply the DFT code's correction for the incomplete basis, interpolate the corrections onto the crystal's denser bands, and for heavy atoms may estimate spin–orbit coupling from its effect in r²SCAN."}, "notes": ["G₀W₀ from HSE06, by the DFT code, on the structure that r²SCAN relaxed in the DFT code, with the screening's full dependence on frequency and without spin–orbit coupling or phonons."], "caution": "Some of these results are doubtful; see the notes after them.", "structure": {"cell": {"a": 5.785}, "sites": [["Ag", "4a", 0, 0, 0], ["Br", "4b", 0.5, 0.5, 0.5]], "relaxed_in": "r²SCAN", "starting_structure": "a measured one from the Crystallography Open Database"}, "values": {"band_gap_by_G₀W₀_from_HSE06_in_eV": 2.91, "least_direct_gap_by_G₀W₀_from_HSE06_in_eV": 4.46, "excess_of_the_least_direct_gap_over_the_band_gap_by_G₀W₀_from_HSE06_in_eV": 1.55}, "notes_on_the_results": {"notes": ["Band gap by G₀W₀: 2.91 eV, indirect, from L to Γ. The least direct gap is 4.46 eV, at Γ.", "In HSE06, G₀W₀'s two edge states lie 2.03 eV apart. The quasiparticles' weights Z are 0.80 at the top and 0.84 at the bottom.", "Convergence: 343 k-points, with the screening and the empty bands cut off at 100 eV, give an unconverged 2.36 eV between the final edge states. Extrapolating the mesh, from 128 and 343 points, changes that by −0.01 eV. The DFT code's own correction for the incomplete basis, taken from two further runs on that finer mesh, one without it and one with it and with the program's own choice of bands and screening cutoff, changes those states' separation by +0.56 eV. An edge lies between the mesh's points, where the correction is interpolated. The numerical error is about ±0.25 eV, mostly from the basis. That error's share from the basis isn't measured for this crystal, but is taken as 40% of the correction, and at least 0.25 eV.", "The compact d levels of Ag converge very slowly with the basis in GW, so where they form a band edge, the gap rests on the DFT code's correction for that basis, and may be off by a few tenths of an eV. Spin–orbit coupling narrows r²SCAN's gap by 0.08 eV."], "on_the_method": {"caveats": ["The compact d levels of Ag converge very slowly with the basis in GW, so where they form a band edge, the gap rests on the DFT code's correction for that basis, and may be off by a few tenths of an eV.", "An edge lies between the mesh's points, where the correction is interpolated. The numerical error is about ±0.25 eV, mostly from the basis. That error's share from the basis isn't measured for this crystal, but is taken as 40% of the correction, and at least 0.25 eV."], "uncertainty_of_the_calculation": {"band gap": "0.25 eV"}}}, "run_times": {"this_calculation": ["G₀W₀@HSE06 quasiparticle energies with their ground state, 2 runs (2 atoms, 123 bands, 100 eV screening cutoff): 31 s (128 k-points) and 1.9 min (7×7×7 k-mesh) on 4 vCPUs (Intel Xeon).", "G₀W₀@HSE06 quasiparticle energies without the basis correction, with their ground state (2 atoms, 7×7×7 k-mesh, 123 bands, 100 eV screening cutoff): 72 s on 4 vCPUs (Intel Xeon).", "G₀W₀@HSE06 quasiparticle energies with the basis correction, with their ground state (2 atoms, 7×7×7 k-mesh, 86 bands, 100 eV screening cutoff): 69 s on 4 vCPUs (Intel Xeon).", "r²SCAN single point with band energies, 2 runs (2 atoms, 6×6×6 k-mesh): 1 s (bands at 19 k-points) and 1 s (bands at 1 k-point) on 4 vCPUs (Intel Xeon).", "r²SCAN+SOC single point with band energies (2 atoms, 6×6×6 k-mesh, with a search for the band edges over many further k-points): 7 s on 4 vCPUs (Intel Xeon).", "Together these used 20 vCPU-minutes."]}}